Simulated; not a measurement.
{"formula": "CaAg2BiSb", "space_group": "P4/nmm", "property": "Mössbauer parameters", "of": {"nucleus": "121Sb"}, "method": {"name": "r²SCAN+rVV10", "program": "dft", "known_error": "In our tests its isomer shifts missed 16 measured ones by 0.5 mm/s on average, and its quadrupole couplings missed 83 measured ones of various elements, three of them Sb's, by 10% in the median."}, "notes": ["The parameters are for atoms at rest. Velocities are for the γ ray of 37.13 keV. The coupling is eQVzz, for the ground level's tabulated quadrupole moment Q of −543 mb (Stone, IAEA, INDC(NDS)-0833, 2021).", "The isomer shift is against InSb, from the density at the nucleus by a straight line that is fitted to the measured shifts of 16 sites. In our tests that line put InSb itself at +0.47 mm/s, and not at zero. How well it ranks similar crystals hasn't been tested.", "Spin–orbit coupling is left out, which can move the gradients at and beside Bi and Sb. In our tests it moved some heavy elements' by next to nothing, and Bi's in Bi₂Se₃ by over half."], "structure": {"origin_choice": 2, "cell": {"a": 4.59, "c": 12.313}, "sites": [["Ca", "2c", 0.25, 0.25, 0.217], ["Ag", "2a", 0.75, 0.25, 0], ["Ag", "2c", 0.25, 0.25, 0.6502], ["Bi", "2b", 0.75, 0.25, 0.5], ["Sb", "2c", 0.25, 0.25, 0.864]], "relaxed_in": "r²SCAN+rVV10", "starting_structure": "a calculated one from the Open Quantum Materials Database"}, "values": {"sites": {"Sb": {"isomer_shift_mm_per_s": 1.51, "quadrupole_coupling_mm_per_s": -3.26, "Vzz_1e21_V_per_m2": 7.43, "asymmetry": 0, "Vzz_axis": "along c (towards a neighbouring Ag)"}}}, "ground_state": {"method": "r²SCAN+rVV10", "program": "dft", "energy_above_hull_meV_per_atom": 122, "magnetic_order": "none"}, "notes_on_the_results": {"notes": ["By Löwdin's projections, Sb's valence shell holds 1.64 s and 4.24 p electrons, of which the p orbital along the axis of Vzz holds 1.36 electrons, and the two across it 1.44 each on average. These counts move charge from anions to cations, so they compare only between sites with like neighbours, and to about 0.03 electron. In our tests an imbalance of under 0.2 electron followed the gradient poorly. In a few test crystals an s electron was worth about −19 mm/s of shift, and a p electron +1."]}, "run_times": {"this_property": ["r²SCAN+rVV10 single point with electric field gradients, 2 runs (10 atoms): 12 s (1,568 k-points) and 17 s (726 k-points) on 16 vCPUs.", "r²SCAN+rVV10 single point (10 atoms, 324 k-points): 23 s on 4 vCPUs (AMD EPYC).", "Together these used 9.3 vCPU-minutes."]}}